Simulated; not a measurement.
{"formula": "Cs2LiNiCl6", "space_group": "P-3m1", "property": "magnetocrystalline anisotropy and orbital moments", "method": {"name": "r²SCAN with spin–orbit coupling, by second variation with a local stand-in for r²SCAN's exchange–correlation kernel in the spins' response", "program": "dft", "known_error": "On 20 ferromagnetic metals in our tests, given their measured structures and orders, it had the measured easy direction for 15 and the anisotropy constant within a factor of two for 10, but another order can reverse its sign."}, "notes": ["These values belong to the calculated collinear order, which may well not be the real one, and another order would have others.", "The finest k-mesh has 1,512 points, with 144 empty bands and a smearing of 0.1 eV.", "The remaining notes are on the crystal's structure and ground state.", "r²SCAN+U+rVV10 can choose the wrong magnetic order, or give one to a crystal that really has none."], "caution": "The crystal's structure or ground state is in some doubt; see the notes after the results.", "values": {"anisotropy_constant_MJ_per_m3": null}, "structure": {"cell": {"a": 7.034, "c": 5.975}, "sites": [["Cs", "2d", "1/3", "2/3", 0.2445], ["Li", "1a", 0, 0, 0], ["Ni", "1b", 0, 0, 0.5], ["Cl", "6i", 0.1565, 0.8435, 0.7291]], "relaxed_in": "r²SCAN+U+rVV10 (U = 2.4 eV on Ni)", "starting_structure": "a calculated one, made by putting other elements into a structure from the Materials Project or the Crystallography Open Database and relaxing it with the learned potential PET-OMat"}, "ground_state": {"method": "r²SCAN+U+rVV10", "program": "dft", "energy_above_hull_meV_per_atom": 43, "magnetic_order": "ferromagnetic", "kind_of_order_is_decided_in_this_method": false}, "notes_on_the_results": {"notes": ["None of the figures below is given as a value, since it is an oxide or a halide that comes out as a metal, which is often false and then spoils the anisotropy.", "Spin–orbit coupling is added to the collinear state by second variation. In r²SCAN the spin moments within atomic spheres are Ni 1.05 μB. This calculation leaves out the U, so its moments and gap differ from the ground state's.", "The spins come out lying in the plane at right angles to c. Along c they cost 0.0179 meV per magnetic atom more, so K = −0.0112 MJ/m³, to within about 0.0032 from the k-points and their smearing.", "Orbital moments within atomic spheres, in second variation, with the spins along c and then along a, and positive where parallel to the atom's spin: Ni 0.051 and 0.049 μB.", "The remaining notes are on the crystal's structure and ground state.", "The magnetic order is undecided, since the lowest states are too close to rank with confidence.", "The crystal comes out as a metal with its U, which suits insulators: a U favours moments, and an order of charges or orbitals that would open a gap can be missed."]}, "run_times": {"this_property": ["r²SCAN single point with force-theorem magnetic anisotropy, 4 runs (10 atoms, 189 k-points, spin-polarised): from 17 s to 2.3 min (1,512-point k-mesh for the non-self-consistent bands) on 16 vCPUs, summing to 4.2 min.", "pymatgen, Ewald sums of magnetic dipoles: 1 s on 4 vCPUs (Intel Xeon).", "Together these used 67 vCPU-minutes."]}}